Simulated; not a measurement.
{"formula": "Y2C", "space_group": "P6_3/mmc", "property": "electric field gradients and quadrupole couplings", "method": {"name": "r²SCAN", "program": "dft", "known_error": "In our tests on 74 crystals, none a known magnet or with a U, 83 quadrupole couplings lay typically 10% from the measured ones, but small ones can be far off, and in four salts with nearly degenerate d orbitals Fe's Mössbauer splittings were mostly 1.6 to 3 times too large."}, "notes": ["The gradients are for atoms at rest. Vzz is the tensor's principal value of largest size.", "The gradients are those of the magnetic state, whose order, uneven filling of the orbitals or slight distortion can give a site a gradient or an asymmetry that the structure's symmetry forbids. Where it makes a site's atoms differ, the largest is given."], "caution": "Some of these results are doubtful; see the notes after them.", "structure": {"cell": {"a": 3.593, "c": 12.533}, "sites": [["Y", "4f", "1/3", "2/3", 0.1072], ["C", "2a", 0, 0, 0]], "relaxed_in": "r²SCAN", "starting_structure": "a calculated one from the Alexandria database"}, "values": {"sites": {"Y": {"Vzz_1e21_V_per_m2": 2.27, "asymmetry": 0.0}, "C": {"Vzz_1e21_V_per_m2": 0.52, "asymmetry": 0.0, "Vzz_axis": "along c"}}}, "ground_state": {"method": "r²SCAN", "program": "dft", "energy_above_hull_meV_per_atom": 34, "magnetic_order": "ferromagnetic", "kind_of_order_is_decided_in_this_method": false}, "notes_on_the_results": {"notes": ["By Löwdin's projections, C's p orbital along the axis of Vzz holds 1.17 electrons, and the two across it 1.17 each on average. These counts move charge from anions to cations, so they compare only between sites with like neighbours, and to about 0.03 electron. In our tests an imbalance of under 0.2 electron followed the gradient poorly.", "At Y, a coarser mesh of k-points may change the gradient by up to a quarter, or by 0.04 × 10²¹ V/m² where it is small.", "The remaining notes are on the crystal's structure and ground state.", "The crystal lies 34 meV per atom above another structure of this formula, a measured one (COD 1531888) in space group R-3m.", "DFT often gives a metal weak moments that the real one lacks, so this one's may not be real."]}, "run_times": {"this_property": ["r²SCAN single point with electric field gradients (6 atoms, 3,703 k-points, spin-polarised): 32 s on 16 vCPUs (AMD EPYC).", "r²SCAN single point with electric field gradients (6 atoms, 1,500 k-points, spin-polarised): 63 s on 4 vCPUs (Intel Xeon).", "r²SCAN single point (6 atoms, 784 k-points, spin-polarised): 41 s on 4 vCPUs (AMD EPYC).", "Together these used 15 vCPU-minutes."]}}